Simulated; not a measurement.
{"formula": "Zr9O2N4", "space_group": "P-3c1", "property": "relaxed structure and formation energy", "method": {"name": "r²SCAN", "program": "dft", "known_error": "On compounds other than oxides and halides in our tests, it missed measured formation enthalpies by 0.06 eV per atom and volumes by 1.6% on average. Its competing phases and elements may have used any of our builds. Put on one zero, their energies agreed within 0.13 meV per atom in nine of ten, but about one magnetic run in fifty ended in another state."}, "notes": ["A learned potential took the relaxation's first steps, and DFT finished it. No distortion of lower symmetry was looked for, except any that an order of spins or orbitals brings, so the crystal may be unstable against one.", "The hull is built from a list of measured and predicted phases of these elements, in the same method. Most of those were relaxed by a learned potential and then loosely by DFT, which in a few left the potential's cell as it was.", "In our tests the cohesive energies of 22 transition metals missed by 0.4 eV per atom on average, and a compound carries its elements' errors in proportion.", "The states at the Fermi level are averaged over about 0.1 eV.", "A label such as Zr1 counts that element's sites, in the structure's order.", "The formation energy is relative to ω-Zr (lower in r²SCAN than its usual form), O₂ molecules and N₂ molecules.", "Our list of phases has no other structure of this formula, so none was compared."], "structure": {"cell": {"a": 5.649, "c": 15.674}, "sites": [["Zr", "6f", 0.3325, 0, 0.25], ["Zr", "12g", 0.0076, 0.344, 0.5828], ["O", "4c", 0, 0, 0.1633], ["N", "4d", "1/3", "2/3", 0.1722], ["N", "4d", "1/3", "2/3", 0.4954]], "relaxed_in": "r²SCAN", "before_relaxation": {"source": "a calculated one from the Alexandria database", "space_group": "P-3c1", "cell": {"a": 5.689, "c": 15.723}, "sites": [["Zr", "6f", 0.3333, 0, 0.25], ["Zr", "12g", 0.0073, 0.3442, 0.5828], ["O", "4c", 0, 0, 0.1629], ["N", "4d", "1/3", "2/3", 0.1726], ["N", "4d", "1/3", "2/3", 0.495]]}}, "values": {"formation_energy_eV_per_atom": -1.835, "energy_above_hull_meV_per_atom": 29, "cohesive_energy_eV_per_atom": 6.9, "band_gap_eV": 0.0, "states_at_fermi_level_per_eV_per_atom": 0.37, "unenhanced_sommerfeld_coefficient_mJ_per_K2_per_mol_of_atoms": 0.86, "density_g_per_cm3": 6.97, "volume_Å3_per_atom": 14.44, "magnetic_order": "none", "dimensions_of_bonding": 3, "is_polar": false, "nearest_neighbours_Å": {"Zr–N": 2.24, "Zr–O": 2.3}, "neighbours": {"Zr1": "2 N at 2.24 Å, 2 O at 2.32 Å and 12 Zr at 3.21 to 3.27 Å", "Zr2": "3 N (1 at 2.26, 1 at 2.29 and 1 at 2.31 Å), 1 O at 2.30 Å and 12 Zr at 3.16 to 3.33 Å", "O": "6 Zr (3 at 2.30 and 3 at 2.32 Å)", "N1": "6 Zr (3 at 2.24 and 3 at 2.31 Å)", "N2": "6 Zr (3 at 2.26 and 3 at 2.29 Å)"}, "lowest_mixture_of_other_formulas": [{"formula": "Zr2N", "space_group": "P4_2/mnm", "share_of_atoms": 0.6, "formation_energy_eV_per_atom": -1.38, "structure_is_from": "the Materials Project"}, {"formula": "ZrO", "space_group": "P-62m", "share_of_atoms": 0.267, "formation_energy_eV_per_atom": -2.905, "structure_is_by_analogy": true}, {"formula": "ZrN", "space_group": "P6_3/mmc", "share_of_atoms": 0.133, "formation_energy_eV_per_atom": -1.953, "structure_is_from": "our own calculations"}], "energy_above_that_mixture_meV_per_atom": 29}, "notes_on_the_results": {"notes": ["Through its 2 O and 2 N, Zr1 shares edges with 4 Zr, and corners with 12 Zr (Zr–N/O–Zr 90 to 177°). Through its 1 O and 3 N, Zr2 shares edges with 4 Zr, and corners with 12 Zr (Zr–N/O–Zr 90 to 177°).", "The ZrN in the mixture lies 16 meV per atom below a measured form, which is in space group Fm-3m (COD 1538058).", "No lower state came from starting with parallel spins."]}, "run_times": {"relaxation_and_ground_state": ["The learned potential PET-MAD, first guess at the structure, which DFT may not use (30 atoms): 10 s on 4 vCPUs (Intel Xeon).", "r²SCAN single point, 2 runs (30 atoms, spin-polarised): 7 s (36 k-points) and 21 s (144 k-points, light settings) on 16 vCPUs.", "r²SCAN single point, 3 runs (30 atoms): from 17 s (144 k-points, light settings) to 57 s (243 k-points) on 4 vCPUs (Intel Xeon), summing to 1.8 min.", "r²SCAN relaxation (30 atoms, 144 k-points, 5 steps): 41 s on 16 vCPUs (AMD EPYC).", "r²SCAN single point with band energies (30 atoms, 144 k-points, bands at 69 k-points): 44 s on 4 vCPUs (AMD EPYC 9R45).", "Together these used 29 vCPU-minutes."]}}